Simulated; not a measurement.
{"formula": "CaAl4S7", "space_group": "Pmn2_1", "property": "relaxed structure and formation energy", "method": {"name": "r²SCAN", "program": "dft", "known_error": "On compounds other than oxides and halides in our tests, it missed measured formation enthalpies by 0.06 eV per atom and volumes by 1.6% on average. Its competing phases and elements may have used any of our builds. Put on one zero, their energies agreed within 0.13 meV per atom in nine of ten, but about one magnetic run in fifty ended in another state."}, "notes": ["A learned potential took the relaxation's first steps, and DFT finished it. No distortion of lower symmetry was looked for, except any that an order of spins or orbitals brings, so the crystal may be unstable against one.", "The hull is built from a list of measured and predicted phases of these elements, in the same method. Most of those were relaxed by a learned potential and then loosely by DFT, which in a few left the potential's cell as it was.", "A label such as Al1 counts that element's sites, in the structure's order.", "The formation energy is relative to fcc Ca, fcc Al and orthorhombic S₈.", "Our list of phases has no other structure of this formula, so none was compared.", "The gap in r²SCAN is typically 20 to 30% too narrow, by our tests."], "structure": {"cell": {"a": 15.119, "b": 6.263, "c": 6.065}, "sites": [["Ca", "2a", 0, 0.0793, 0], ["Al", "4b", 0.1203, 0.6522, 0.2228], ["Al", "4b", 0.2493, 0.8352, 0.7341], ["S", "2a", 0, 0.812, 0.3603], ["S", "4b", 0.1184, 0.7286, 0.8612], ["S", "4b", 0.1191, 0.3064, 0.3114], ["S", "4b", 0.2448, 0.8176, 0.3543]], "relaxed_in": "r²SCAN", "before_relaxation": {"source": "a guess, made by putting other elements into another crystal's structure, and relaxing or resizing it with learned potentials", "space_group": "Pmn2_1", "cell": {"a": 15.07, "b": 6.253, "c": 6.053}, "sites": [["Ca", "2a", 0, 0.0868, 0], ["Al", "4b", 0.1201, 0.6543, 0.2262], ["Al", "4b", 0.2493, 0.8337, 0.7379], ["S", "2a", 0, 0.8177, 0.3641], ["S", "4b", 0.1174, 0.7279, 0.8635], ["S", "4b", 0.1186, 0.3082, 0.3172], ["S", "4b", 0.2457, 0.8176, 0.3573]]}}, "values": {"formation_energy_eV_per_atom": -1.421, "energy_above_hull_meV_per_atom": 53, "cohesive_energy_eV_per_atom": 4.52, "band_gap_eV": 3.91, "gap_is_direct": false, "least_direct_gap_eV": 3.93, "density_g_per_cm3": 2.15, "volume_Å3_per_atom": 23.93, "magnetic_order": "none", "dimensions_of_bonding": 3, "is_polar": true, "nearest_neighbours_Å": {"Al–S": 2.23, "Ca–S": 2.75}, "neighbours": {"Ca": "5 S (1 at 2.75, 2 at 2.96 and 2 at 2.97 Å)", "Al1 and Al2": "4 S at 2.23 to 2.31 Å [AlS₄ tetrahedron, angles 102 to 127°]", "S1, S2 and S3": "2 Al at 2.23 to 2.24 Å (109 to 113° apart) and 1 Ca at 2.75 to 2.97 Å", "S4": "3 Al (1 at 2.29, 1 at 2.30 and 1 at 2.31 Å)"}, "shortest_distances_of_other_pairs_Å": {"Ca–Al": 3.51, "Al–Al": 3.63}, "lowest_mixture_of_other_formulas": [{"formula": "CaAl2S4", "space_group": "Fddd", "share_of_atoms": 0.583, "formation_energy_eV_per_atom": -1.638, "structure_is_from": "the Materials Project"}, {"formula": "Al2S3", "space_group": "I4_1/amd", "share_of_atoms": 0.417, "formation_energy_eV_per_atom": -1.244, "structure_is_from": "the Materials Project"}], "energy_above_that_mixture_meV_per_atom": 53}, "notes_on_the_results": {"notes": ["Through its 5 S, Ca shares edges with 2 Al, and corners with 6 Al. Through its 4 S, Al1 shares an edge with 1 Ca, and corners with 1 Ca and 5 Al (Al–S–Al 109 to 113°). Through its 4 S, Al2 shares corners with 2 Ca and 6 Al (Al–S–Al 106 to 113°).", "The relaxed crystal is itself among the listed phases, one built by analogy with a form of BaAl₄S₇.", "No moments survive from a start with parallel spins.", "The band gap is indirect, from a point near k = (0, 0.3, 0) to Γ. The least direct gap lies at Γ. Here k is in the reciprocal axes of the conventional cell."]}, "run_times": {"relaxation_and_ground_state": ["The learned potential PET-MAD, first guess at the structure, which DFT may not use (24 atoms): 17 s on 4 vCPUs (AMD EPYC).", "r²SCAN single point (24 atoms, 18 k-points, spin-polarised): 34 s on 4 vCPUs (AMD EPYC).", "r²SCAN single point (24 atoms, 72 k-points): 12 s on 16 vCPUs (AMD EPYC).", "r²SCAN relaxation (24 atoms, 18 k-points, 6 steps): 14 s on 16 vCPUs (AMD EPYC).", "r²SCAN single point with band energies, 2 runs (24 atoms, 18 k-points): 12 s (bands at 19 k-points) and 22 s (bands at 49 k-points) on 16 vCPUs (AMD EPYC).", "Together these used 19 vCPU-minutes."]}}